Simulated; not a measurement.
{"formula": "Ni2CuAl3", "space_group": "P4/mmm", "property": "surface energy and work function", "of": {"face": "(0 0 1)", "terminations": ["Al, with Ni at 1.38 Å, Al at 2.80 Å and Ni at 4.21 Å beneath it as cut", "Cu, with Al at 1.53 Å beneath it as cut"]}, "method": {"name": "r²SCAN on a slab", "program": "dft", "known_error": "In our r²SCAN tests, work functions were 0.2 eV too low on average and up to 0.7 (37 faces of 16 crystals), and five elements' mean surface energies within 21% of measurement; compounds' are untested."}, "notes": ["The slab has no spin, so any moment that Ni would take up at the face is left out.", "The surface stress is rough: in our test on one face of a metal, it went from 0.8 to 1.9 N/m with the mesh and the thickness.", "The cut breaks 47.7 Cu–Al (2.55 Å) and 11.9 Ni–Cu (2.91 Å) bonds per nm², for the two new faces together.", "The slab's two sides differ, so its energy and stress are their means, and any pair of numbers is in the order of the terminations.", "The slab is bare and stoichiometric. A learned potential (PET-OMat) chose its cut and starting positions, from which r²SCAN relaxed it, with its middle held. A reconstruction may have been missed, and no other thickness was tried."], "structure": {"cell": {"a": 2.896, "c": 8.65}, "sites": [["Ni", "2g", 0, 0, 0.3361], ["Cu", "1a", 0, 0, 0], ["Al", "1d", 0.5, 0.5, 0.5], ["Al", "2h", 0.5, 0.5, 0.1766]], "relaxed_in": "r²SCAN", "starting_structure": "a calculated one from the Alexandria database", "slab": {"atoms": 12, "thickness_A": 17.3, "surface_cell": {"a": 2.9, "b": 2.9, "gamma": 90.0}}}, "values": {"mean_surface_energy_J_per_m2": 1.8, "work_function_eV": [3.91, 4.4], "mean_tensile_surface_stress_averaged_over_directions_N_per_m": 2.8, "outer_atoms_move_out_from_slab_middle_A": [{"Al": 0.0}, {"Cu": -0.07}]}, "ground_state": {"method": "r²SCAN", "program": "dft", "energy_above_hull_meV_per_atom": 13, "magnetic_order": "none"}, "notes_on_the_results": {"notes": ["Another cut of this face gives 1.83 J/m²."]}, "run_times": {"this_property": ["The learned potential PET-OMat, first guess at the structure, which DFT may not use (6 atoms): 8 s on 4 vCPUs (AMD EPYC).", "The learned potential PET-OMat, screening and relaxations of candidate slabs, 3 runs (at most 112 atoms): from 24 s (1 face) to 3.5 min (14 faces) on 16 vCPUs (AMD EPYC), summing to 4.9 min.", "r²SCAN relaxation in a fixed cell, 6 runs (cell with vacuum): from 11 s (12 atoms, 169 k-points, 4 steps) to 3.1 min (60 atoms, 39 k-points, 5 steps) on 16 vCPUs, summing to 5.5 min.", "r²SCAN single point, 8 runs: from 12 s (12 atoms, 1,520 k-points) to 2.0 min (60 atoms, 70 k-points, cell with vacuum) on 16 vCPUs (AMD EPYC), summing to 5.9 min.", "r²SCAN single point, 4 runs: from 13 s (6 atoms, 2,888 k-points) to 31 s (6 atoms, 3,136 k-points) on 4 vCPUs (AMD EPYC), summing to 89 s.", "Together these used 4.4 vCPU-hours.", "These runs were for 6 cuts of its faces together."]}}